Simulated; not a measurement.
{"formula": "Sr2MgBi2", "space_group": "Cmc2_1", "property": "dielectric response", "method": {"name": "r²SCAN perturbation theory for the field, and r²SCAN+rVV10 finite displacements for the vibrations, at 0 K", "program": "dft", "known_error": "In our tests against measurements, in r²SCAN, electronic permittivities of main-group and closed-shell compounds were typically 4% too high (65 crystals), and static ones under 20 were 4% off (85, mostly measured at room temperature)."}, "notes": ["In our tests on crystals that have gaps under 1.5 eV and no Pb or Bi, the electronic permittivity was up to 40% off.", "The indices and the reflectance, at normal incidence, hold well below the gap and above the vibrations, and the polarisability is by Clausius and Mossotti's relation. A single permittivity is a mean over directions, and the single index and the reflectance follow from the mean electronic permittivity. The principal indices are listed lowest first, and the birefringence is their spread.", "Tensors have x along a and y in the plane of a and b, and a Born tensor is that of the atom at its site's listed position, with a row for each direction of the field. An element's sites are numbered in the structure's order.", "The listed frequencies are harmonic, at Γ and transverse, with each degenerate set given once. Stability away from Γ wasn't calculated.", "The static permittivity is for a cell that keeps its shape, so it leaves out any part from a piezoelectric strain.", "The remaining notes are on the crystal's structure and ground state.", "The ground state's two gaps alone don't show whether spin–orbit coupling has inverted the bands.", "Without spin–orbit coupling, the gap in r²SCAN+rVV10 of a compound of Pb, Bi or Po can be far wider than the real one, as it is in PbTe and Bi₂Te₃.", "With spin–orbit coupling a gap in r²SCAN+rVV10 is usually too narrow, unless the bands are inverted, so it needn't be nearer the real one than the gap without."], "caution": "Some of these results are doubtful; see the notes after them.", "values": {"static_permittivity": 15.9, "electronic_permittivity": 9.94, "ionic_permittivity": 5.95, "refractive_index": 3.15, "principal_refractive_indices": [3.138, 3.14, 3.181], "birefringence": 0.043, "reflectance_below_the_gap": 0.269, "electronic_polarisability_Å3_per_formula_unit": 31.5, "static_permittivity_tensor": [[15.4, 0, 0], [0, 16.1, 0], [0, 0, 16.2]], "electronic_permittivity_tensor": [[10.1, 0, 0], [0, 9.84, 0], [0, 0, 9.86]], "born_charges_e": [{"site": "Sr1", "mean": 1.96, "tensor": [[2.28, 0, 0], [0, 1.4, -0.2], [0, -0.13, 2.2]]}, {"site": "Sr2", "mean": 2.43, "tensor": [[2.35, 0, 0], [0, 3.05, -0.37], [0, -0.49, 1.89]]}, {"site": "Mg", "mean": 1.64, "tensor": [[1.95, 0, 0], [0, 1.41, -0.13], [0, 0.18, 1.58]]}, {"site": "Bi1", "mean": -3.01, "tensor": [[-3.31, 0, 0], [0, -3.1, -0.22], [0, -0.02, -2.62]]}, {"site": "Bi2", "mean": -3.03, "tensor": [[-3.27, 0, 0], [0, -2.77, 0.46], [0, 0.18, -3.05]]}], "infrared_active_frequencies_cm-1": [47, 49, 57, 66, 69, 72, 81, 82, 87, 94, 106, 109, 113, 114, 121, 124, 131, 155, 187, 227, 232, 238], "permittivity_that_each_adds": [0.12, 0.09, 0.01, 0.01, 0.4, 0.0, 0.18, 0.02, 0.33, 0.22, 0.49, 1.37, 0.29, 0.24, 1.24, 0.12, 0.02, 0.36, 0.01, 0.12, 0.03, 0.27], "other_optical_frequencies_cm-1": [54, 74, 98, 105, 238], "highest_polar_longitudinal_frequency_cm-1": 248}, "structure": {"cell": {"a": 4.862, "b": 18.159, "c": 7.985}, "sites": [["Sr", "4a", 0, 0.0268, 0], ["Sr", "4a", 0, 0.2021, 0.3256], ["Mg", "4a", 0, 0.4047, 0.158], ["Bi", "4a", 0, 0.1725, 0.7499], ["Bi", "4a", 0, 0.4345, 0.7861]], "relaxed_in": "r²SCAN+rVV10", "starting_structure": "a calculated one from the Open Quantum Materials Database"}, "ground_state": {"method": "r²SCAN+rVV10", "program": "dft", "energy_above_hull_meV_per_atom": 0, "magnetic_order": "none"}, "notes_on_the_results": {"notes": ["The least direct gap is only 1.00 eV in r²SCAN+rVV10, whose gaps are usually too narrow, and spin–orbit coupling is left out, so the electronic permittivity and the figures that follow from it may be far off.", "Of the 5.95 that the ions add to the mean permittivity, 1.37 comes from the vibration at 109 cm⁻¹ (kinetic energy 70% Sr and 30% Bi), 1.24 from that at 121 cm⁻¹ (70% Sr and 29% Bi) and 0.49 from that at 106 cm⁻¹ (79% Sr and 17% Bi). The lowest vibration that adds 0.1 or more is at 47 cm⁻¹ (81% Bi and 18% Sr), and adds 0.12. The polar vibrations' mean frequency, weighted by what each adds and taken over inverse squares, is 100 cm⁻¹.", "The lowest optical vibration's kinetic energy is 81% Bi and 18% Sr, and the highest one's 94% Mg.", "Spin–orbit coupling may invert the bands, and these values, which leave it out, could then be far off."]}, "run_times": {"this_property": ["r²SCAN+rVV10 finite-difference Γ-point phonons with their ground state (10 atoms, 60 k-points): 1.9 min on 16 vCPUs (AMD EPYC).", "r²SCAN DFPT permittivity and Born charges with their ground state (10 atoms, 60 k-points, 405-point k-mesh for the density and further k-points of its own for the field's response): 2.3 min on 16 vCPUs (AMD EPYC).", "Together these used 67 vCPU-minutes."]}}